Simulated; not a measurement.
{"formula": "Y7Au2S2", "space_group": "Imm2", "property": "Mössbauer parameters", "of": {"nucleus": "197Au"}, "method": {"name": "r²SCAN", "program": "dft", "known_error": "Those of linear gold(I) were 11 to 38% too small, and those of square-planar gold(III) up to 1.9 mm/s off, most of all where the measured one is near zero. These runs use the DFT code's usual PAW data, as the ground state did."}, "notes": ["The hyperfine field rests on the calculated magnetic order, leaves out its orbital and dipolar parts, which can be as large, and isn't given as a value. It has hardly been tested at this nucleus, and may be several times off.", "Spin–orbit coupling is left out, which can move the gradients at and beside Au. In our tests it moved some heavy elements' by next to nothing, and Bi's in Bi₂Se₃ by over half.", "The gradients are those of the magnetic state, whose order, uneven filling of the orbitals or slight distortion can give a site a gradient or an asymmetry that the structure's symmetry forbids.", "Where the asymmetry is near 1, the signs and Vzz's axis say little.", "The line was fitted to shifts from −1.47 to +2.45 mm/s, so one outside that range may be further off.", "The remaining notes are on the crystal's structure and ground state.", "r²SCAN can give a metal moments that are too large, or that the real one lacks, and can choose the wrong order."], "caution": "The crystal's structure or ground state is in some doubt; see the notes after the results.", "values": {"sites": {"Au": {"isomer_shift_mm_per_s": null, "quadrupole_splitting_mm_per_s": -2.38, "Vzz_1e21_V_per_m2": -20.2, "asymmetry": 0.84, "Vzz_axis": "at 85° to its shortest bond (to Y)", "contact_hyperfine_field_T": null}}}, "structure": {"cell": {"a": 3.897, "b": 15.081, "c": 9.453}, "sites": [["Y", "2a", 0, 0, 0], ["Y", "4d", 0, 0.1107, 0.3972], ["Y", "4d", 0, 0.3174, 0.6045], ["Y", "4d", 0, 0.373, 0.2359], ["Au", "4d", 0, 0.2385, 0.8982], ["S", "2a", 0, 0, 0.6497], ["S", "2b", 0, 0.5, 0.7438]], "relaxed_in": "r²SCAN", "starting_structure": "a guess, made by putting other elements into a structure that a learned potential had relaxed, and scaling its cell"}, "ground_state": {"method": "r²SCAN", "program": "dft", "energy_above_hull_meV_per_atom": 97, "magnetic_order": "ferromagnetic", "kind_of_order_is_decided_in_this_method": false}, "notes_on_the_results": {"notes": ["The parameters are for atoms at rest. Velocities are for the γ ray of 77.3 keV. The splitting has the sign of eQVzz, for the ground level's tabulated quadrupole moment Q of +547 mb (Stone, IAEA, INDC(NDS)-0833, 2021).", "At Au the isomer shift comes out as +7.08 mm/s.", "At Au the calculation gives a contact hyperfine field of +2.1 T, counted as positive along the crystal's net spin moment.", "By Löwdin's projections in the DFT code, Au's d orbitals hold 9.50 electrons, and dxy + dx²−y² − (dxz + dyz)/2 − dz² is 0.00, with z along the axis of Vzz. These counts move charge from anions to cations, so they compare only between sites with like neighbours, and to about 0.03 electron. A positive imbalance makes Vzz more positive, but uneven p orbitals, which aren't counted, often outweigh it.", "The isomer shift is against a source in Pt, from the density at the nucleus by a straight line that is fitted to the measured shifts of 12 sites. It misses those by nearly a fifth of their range, so the shift isn't given as a value.", "The remaining notes are on the crystal's structure and ground state.", "The magnetic order is undecided, since the lowest states are too close to rank with confidence."]}, "run_times": {"this_property": ["r²SCAN single point with electric field gradients (11 atoms, 864 k-points, spin-polarised): 2.9 min on 16 vCPUs (Intel Xeon).", "r²SCAN single point with electric field gradients on a coarser k-mesh as a check (11 atoms, 320 k-points, spin-polarised): 5.2 min on 4 vCPUs (Intel Xeon).", "r²SCAN single point (11 atoms, 384 k-points, spin-polarised): 7.3 min on 16 vCPUs (AMD EPYC).", "Together these used 3.1 vCPU-hours."]}}